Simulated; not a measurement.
{"formula": "YSc3", "space_group": "Pmm2", "property": "relaxed structure and formation energy", "method": {"name": "r²SCAN", "program": "dft", "known_error": "On alloys and other crystals with few anions or none in our tests, it missed measured formation enthalpies by 0.05 eV per atom and volumes by 1.5% on average. Its competing phases and elements may have used any of our builds. Put on one zero, their energies agreed within 0.13 meV per atom in nine of ten, but about one magnetic run in fifty ended in another state."}, "notes": ["A learned potential took the relaxation's first steps, and DFT finished it. No distortion of lower symmetry was looked for, except any that an order of spins or orbitals brings, so the crystal may be unstable against one.", "The hull is built from a list of measured and predicted phases of these elements, in the same method. Most of those were relaxed by a learned potential and then loosely by DFT, which in a few left the potential's cell as it was.", "In our tests the cohesive energies of 22 transition metals missed by 0.4 eV per atom on average, and a compound carries its elements' errors in proportion.", "The states at the Fermi level are averaged over about 0.1 eV.", "A label such as Sc1 counts that element's sites, in the structure's order.", "The formation energy is relative to hcp Y (ferromagnetic in r²SCAN, unlike the real metal; the moments lower that metal by about 40 meV per Y atom) and hcp Sc (ferromagnetic in r²SCAN, unlike the real metal; the moments lower that metal by about 40 meV per Sc atom).", "r²SCAN can give a metal moments that are too large, or that the real one lacks, and can choose the wrong order."], "values": {"formation_energy_eV_per_atom": 0.038, "energy_above_hull_meV_per_atom": 38, "cohesive_energy_eV_per_atom": 4.01, "band_gap_eV": 0.0, "states_at_fermi_level_per_eV_per_atom": 0.88, "unenhanced_sommerfeld_coefficient_mJ_per_K2_per_mol_of_atoms": 2.07, "density_g_per_cm3": 3.43, "volume_Å3_per_atom": 27.08, "magnetic_order": "ferromagnetic", "kind_of_order_is_decided_in_this_method": true, "net_moment_μB_per_formula_unit": 2.74, "dimensions_of_bonding": 3, "is_polar": true, "nearest_neighbours_Å": {"Sc–Sc": 3.31, "Y–Sc": 3.37}, "neighbours": {"Y": "10 Sc (6 at 3.37, 2 at 3.38 and 2 at 3.40 Å) and 2 Y at 3.38 Å [anticuboctahedron]", "Sc1": "10 Sc at 3.31 to 3.46 Å and 2 Y at 3.38 Å [anticuboctahedron]", "Sc2": "8 Sc (2 at 3.32, 4 at 3.35 and 2 at 3.38 Å) and 4 Y (2 at 3.37 and 2 at 3.40 Å) [anticuboctahedron]", "Sc3": "8 Sc at 3.31 to 3.46 Å and 4 Y at 3.37 Å [anticuboctahedron]"}, "lowest_mixture_of_other_formulas": [{"formula": "Sc", "share_of_atoms": 0.75}, {"formula": "Y", "share_of_atoms": 0.25}], "energy_above_that_mixture_meV_per_atom": 38}, "structure": {"cell": {"a": 3.384, "b": 5.46, "c": 5.861}, "sites": [["Y", "1a", 0, 0, 0], ["Sc", "1b", 0, 0.5, 0.3412], ["Sc", "1c", 0.5, 0, 0.5027], ["Sc", "1d", 0.5, 0.5, 0.8265]], "relaxed_in": "r²SCAN", "before_relaxation": {"source": "a calculated one from the Alexandria database", "space_group": "Pmm2", "cell": {"a": 3.407, "b": 5.278, "c": 5.889}, "sites": [["Y", "1a", 0, 0, 0], ["Sc", "1b", 0, 0.5, 0.3408], ["Sc", "1c", 0.5, 0, 0.5035], ["Sc", "1d", 0.5, 0.5, 0.8286]]}}, "notes_on_the_results": {"notes": ["Another structure of this formula, one built by analogy with a form of Lu₃Y, in space group P6_3/mmc, lies 14 meV per atom below the crystal. That structure has a formation energy of 0.024 eV per atom and 27.1 Å³ per atom, and is listed with 8 atoms in its primitive cell. On its own mesh of k-points, that structure's gap is zero in r²SCAN."]}, "run_times": {"relaxation_and_ground_state": ["The learned potential PET-MAD, first guess at the structure, which DFT may not use (4 atoms): 10 s on 4 vCPUs (AMD EPYC).", "r²SCAN single point, 16 runs: from 13 s (4 atoms, 400 k-points, light settings) to 78 s (8 atoms, 216 k-points, spin-polarised, light settings) on 4 vCPUs (Intel Xeon), summing to 12 min.", "r²SCAN single point, 18 runs (8 atoms, spin-polarised): from 10 s (216 k-points, light settings) to 58 s (6×6×6 k-mesh, light settings) on 16 vCPUs, summing to 8.6 min.", "r²SCAN relaxation, 4 runs (spin-polarised): from 27 s (4 atoms, 350 k-points, 6 steps) to 2.2 min (8 atoms, 936 k-points, 4 steps) on 16 vCPUs, summing to 4.2 min.", "r²SCAN single point, 3 runs (4 atoms, 400 k-points, spin-polarised, light settings): 1.9 to 6.6 min each on 4 vCPUs (Intel Xeon), summing to 13 min.", "r²SCAN single point with band energies (4 atoms, 1,872 k-points, bands at 312 k-points, spin-polarised): 48 s on 16 vCPUs (Intel Xeon).", "Together these used 5.3 vCPU-hours."]}}